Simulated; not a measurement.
{"formula": "Sc2C", "space_group": "Cmcm", "property": "optical response and colour of a metal", "method": {"name": "r²SCAN", "program": "dft", "known_error": "In our tests on 21 metals, its reflectance near 633 nm missed the measured one by 4 percentage points in the median, but by 19 to 28 in copper, TiN and AuAl₂, and in an earlier test by 38 in VN."}, "notes": ["The spectrum is that of independent particles, without local fields or spin–orbit coupling. The free electrons' damping isn't calculated, but taken as 0.1 eV. The transitions between bands are smeared by 0.1 eV, and their lifetimes, which would smooth peaks and dips, are left out.", "A reflectance is a flat surface's at normal incidence, and the colour is that of its mirror reflection in daylight. They and ε are means over polarisations. The film is free-standing and has that mean ε, and the sunlight is AM1.5G. The sphere is far smaller than the wavelength, and a value for a range is a mean over photon energy.", "These are the figures of the magnetic order that is given, and can change much with that order. The plasma energy and colour can be far off if the moments are false.", "The lowest plasmon is taken as the first energy at which ε₁ rises through zero with an ε₂ under 2, or under 5 if that zero is sharp. The strongest peak of energy loss can lie far higher. Over 8 eV ε₁ often grazes zero, so the plasmon can be many eV wide, and another zero could have counted. Its energy hasn't been tested against measurement."], "caution": "The crystal's structure or ground state is in some doubt; see the notes after the results.", "structure": {"cell": {"a": 3.301, "b": 14.124, "c": 4.682}, "sites": [["Sc", "4c", 0, 0.0822, 0.25], ["Sc", "4c", 0, 0.2998, 0.25], ["C", "4c", 0, 0.6861, 0.25]], "relaxed_in": "r²SCAN", "starting_structure": "a calculated one from the Alexandria database"}, "values": {"unscreened_plasma_energy_of_free_electrons_eV": 1.94, "least_unscreened_plasma_energy_over_polarisations_eV": 1.31, "polarisation_of_plasmon_and_onset": "along a", "lowest_plasmon_eV": 11.84, "interband_onset_eV": null, "reflectance_percent": {"450 nm": 33, "550 nm": 40, "633 nm": 43, "650 nm": 43}, "permittivity_at_633_nm": {"ε1": 5.3, "ε2": 14}, "interband_ε2": {"0.5 eV": 12, "0.75 eV": 16, "1 eV": 14, "1.25 eV": 12, "1.5 eV": 11, "2 eV": 14, "3 eV": 8.3, "5 eV": 7.0}, "colour_CIELAB": {"L*": 70, "a*": 0, "b*": 8, "C*": 8}, "sunlight_absorbed_by_an_opaque_piece_percent": 59, "daylight_through_a_10_nm_film_percent": 38, "width_of_hyperbolic_range_eV": 0.0, "absorption_of_a_small_sphere_in_water_um2_per_um3": {"400 to 700 nm": 18, "700 to 1350 nm": 5.9}, "mean_interband_ε2_from_800_to_2500_nm": 14}, "ground_state": {"method": "r²SCAN", "program": "dft", "energy_above_hull_meV_per_atom": 90, "magnetic_order": "ferromagnetic", "kind_of_order_is_decided_in_this_method": false}, "notes_on_the_results": {"notes": ["The free electrons' plasma energy is 1.94 eV (2.2 along a, 1.3 along b and 2.1 along c). The plasmon is given for light polarised along a, where the crystal conducts best. That polarisation's ε₁ first rises through zero at 0.38 eV, but with an ε₂ of 18 that is too damped to count as a plasmon. The lowest zero that is sharp, or has little loss, is the plasmon at 11.84 eV. By axis, the lowest plasmons are: none under 8 eV (a zero at 0.38 eV is too damped) along a, none under 8 eV (a zero at 0.36 eV is too damped) along b and 7.42 eV (a zero at 0.42 eV is too damped) along c.", "Up to 8 eV, the mean ε₂ of the transitions between bands has local peaks of 16 at 0.7 eV, 14 at 1.9 eV, 8.3 at 4.4 eV and 7.7 at 6.0 eV. For light polarised along a, the ε₂ of the transitions between bands is already over 1 at 0.3 eV, the lowest energy that is looked at, so no onset is given. A clear window, in which it stays under 1 just above the plasmon, is looked for only where the plasmon lies under 5 eV.", "At 633 nm, depending on the polarisation, it reflects 43% along a, 39% along b and 46% along c, a contrast of 7 points.", "The absorption of a small sphere of it in water has no strong, clear peak between 0.5 and 5 eV, but rises to 56 μm² per μm³ by 5 eV. The sphere's plasmon needs ε₁ near −3.5 and a small ε₂.", "From 7.42 eV to 8 eV, the highest that is looked at, ε₁ is negative for one polarisation and positive for another, and that is the widest of several such stretches. But to count as hyperbolic it has to be larger in size than ε₂ in both, and no such range is 0.05 eV wide. Within that stretch it comes nearest at 7.68 eV, where ε is −0.65 + 4.3i along a, −1.2 + 3.1i along b and 0.64 + 3.3i along c.", "The remaining notes are on the crystal's structure and ground state.", "The crystal lies 90 meV per atom above another structure of this formula, one built by analogy with a form of Lu₂C, in space group R-3m.", "The magnetic order is undecided, since a rougher run with opposed spins, which are slight within the atomic spheres, ended near or below parallel spins and wasn't followed up. DFT often gives a metal weak moments that the real one lacks, so this one's may not be real."]}, "run_times": {"this_property": ["r²SCAN single point with independent-particle optics (6 atoms, 900 k-points, 450-point k-mesh for the optics, 81 bands, k·p interpolation between the k-points, spin-polarised): 27 s on 16 vCPUs (AMD EPYC)."]}}